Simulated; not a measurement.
{"step": "Al(CH3)2Cl* → Al(CH3)Cl* + CH3*", "face": "Mo(111)", "about": "Part of a network of reactions for the thermal atomic layer deposition of Mo on itself. The slab was cut from the crystal at rev-vdW-DF2's lattice (a = 3.149 Å), and is 9.7 Å thick, with its lowest 50% of atoms held. In rev-vdW-DF2 its surface energy is 8% above that of the lowest face that was tried, (110). In rev-vdW-DF2's tests of this slab with Cl, CO and an adatom, a finer k-mesh than the energies' moved an energy of adsorption by up to 0.03 eV (1.5%), a wider cell (where the site was the same) by 0.010 eV (0.6%), and more held layers by 0.06 eV (3.7%), where the percentages are of those energies' mean size.", "method": "Plane-wave PAW DFT in our DFT code. rev-vdW-DF2 made the structures and vibrations, from starts that learned potentials proposed, and r²SCAN+rVV10, optB88-vdW and RPBE are single points on those structures. optB88-vdW is close kin to rev-vdW-DF2, so their agreement shows little, and RPBE has no dispersion, so it binds large fragments too weakly. A star marks what is adsorbed. Each fragment is alone in its cell on a clean face, where a film that grows is crowded and rough. Energies are electronic, with no zero-point energy unless they say so. The slab is Mo84, with its lowest 42 atoms held, in a cell of 1.20 nm² by 27.5 Å, with a dipole correction. Its k-mesh is 2×2 shifted for structures and 3×3 shifted for energies, which are extrapolated from a Gaussian smearing of 0.2 eV. Each energy had a search for lower electronic states. rev-vdW-DF2's also tested for a magnet, and the other methods have spin only where it found one. Wavenumbers are with the slab held still, so by the reduced mass the stretch of a bond to one of its atoms is too low, by up to about half where that atom is much the lighter. Reactants and products are each at their lowest found, and apart, from runs that aren't among those timed here. For a metal complex that any cycle doses, a whole silane, H2, O2, O3 and N2O, that is only among the forms in which it lands from the gas. Free molecules and solids were relaxed in rev-vdW-DF2 too, in cells and meshes of their own, and each method has one cutoff for them and the slab. Atoms count as bonded within 1.22 times the sum of their covalent radii plus 0.1 Å, and hollows of different stacking aren't told apart.", "search": "The learned potential PET-MAD began 18 scans and 40 guesses with the bonds half made, and refined the lowest, which it also tried at 24 other places. Another learned potential climbed from 32 copies of the lowest tops. DFT tried 2 of the lowest paths, and a lower one may exist. Moves between sites and conformers are taken to be faster than the step. One calculator jumped between all these structures, which is the likely cause of any warning on its trajectory's energy.", "known_errors": ["Against 15 barriers of small molecules on Ru, Rh, Ir and NiAl, derived from measurements (three are those of functionals that match molecular beams, one of them RPBE), the mean absolute error was 0.41 eV (46% of the mean size) in rev-vdW-DF2, 0.50 (55%) in r²SCAN+rVV10, 0.35 (39%) in optB88-vdW and 0.16 (18%) in RPBE. On average rev-vdW-DF2 put the 7 from the gas 0.56 eV (77%) too low, the 5 splittings on the surface 0.29 eV (31%) too low and the 3 recombinations 0.28 eV (22%) too high. In rev-vdW-DF2, 29 differences between them of over 0.2 eV (0.87 on average) were 58% off, and 86% had the right sign. So rev-vdW-DF2 missed our pass mark (0.2 eV and 25%, with differences under 50% off and 85% right in sign). RPBE met it. Trends between faces are barely tested. No measured case had a halogen, a precursor or a large ligand, or was on Mo or a silicide.", "In all 26 whole reactions that were checked against tabulated enthalpies (of metal halides, carbonyls and RuO₄), all four methods put the way from the gaseous precursor to the film too far uphill, by a mean 1.6 to 1.9 eV a molecule (47% to 57% of the mean size). Their spread doesn't show this error, and how it's shared among the steps is unknown.", "A random 162 steps were searched again on PET-MAD alone, about three times as hard and from another seed. In rev-vdW-DF2 its top was over 0.1 eV lower (about 14% of a typical barrier) in 24, and that much higher in 11. Only 10 of the lower ones were converged saddles that lead to the products, and those were at most 0.5 eV lower.", "As a test of the program alone, VASP made r²SCAN+rVV10 single points on the same structures for 1099 steps of smaller fragments without spin. Its barriers differed from our DFT code's by a mean 0.004 eV (0.6% of their mean size), and by at most 0.03."], "outcome": "The top is a saddle that was converged on DFT's forces, with a negative curvature along its mode. DFT relaxations from its two sides gave the structures before and after it. Those could stop at 0.05 eV/Å, so either may be a shelf and no true minimum.", "top_above_the_reactants_eV": {"rev-vdW-DF2": 0.49, "r²SCAN+rVV10": 0.5, "optB88-vdW": 0.52, "RPBE": 0.57, "range": "0.08 eV, 15% of their mean size (0.03 eV without RPBE)"}, "top_above_the_free_molecule_eV": {"rev-vdW-DF2": -2.79, "r²SCAN+rVV10": -3.28, "optB88-vdW": -2.62, "RPBE": -1.53, "range": "1.75 eV, 68% of their mean size (0.66 eV without RPBE)", "signs": "agree"}, "reaction_energy_eV": {"rev-vdW-DF2": 0.07, "r²SCAN+rVV10": 0.07, "optB88-vdW": 0.09, "RPBE": 0.1, "range": "0.03 eV, of values near zero (0.02 eV without RPBE)", "signs": "agree"}, "rates": {"about": "By transition-state theory, at kT/h over the highest in free energy of the top and the two sides, with no tunnelling, diffusion or count of equivalent paths. Where two fragments meet, a constant is per site, and is to be multiplied by both coverages. The adsorbate's atoms vibrate harmonically on a rigid slab, with imaginary modes and those under 50 cm⁻¹ raised to that, which understates the entropy of what is loosely bound.", "°C": [200, 300, 400], "forward": {"rev-vdW-DF2_zero_point_change_to_the_top_eV": -0.03, "rev-vdW-DF2_prefactor_over_the_top_at_300_°C_per_s": "1.5e+12", "log10_rate_constant_per_s": {"rev-vdW-DF2": [7.3, 8.2, 8.8], "r²SCAN+rVV10": [7.2, 8.1, 8.7], "optB88-vdW": [7.0, 7.9, 8.5], "RPBE": [6.4, 7.4, 8.1], "range": [0.9, 0.8, 0.7], "range_without_RPBE": [0.3, 0.3, 0.3]}}, "backward": {"rev-vdW-DF2_zero_point_change_to_the_top_eV": 0.0, "rev-vdW-DF2_prefactor_over_the_top_at_300_°C_per_s": "1.8e+12", "log10_rate_constant_per_s": {"rev-vdW-DF2": [7.8, 8.6, 9.1], "r²SCAN+rVV10": [7.6, 8.5, 9.0], "optB88-vdW": [7.7, 8.5, 9.0], "RPBE": [7.2, 8.1, 8.7], "range": [0.6, 0.5, 0.4], "range_without_RPBE": [0.2, 0.1, 0.1]}}, "from_the_gas": {"about": "Of an ideal gas that is trapped at every collision, and then either leaves or takes this step, on 15 sites a nm².", "collisions_per_site_and_s_at_10_Pa": [8400.0, 7600.0, 7000.0], "log10_chance_per_collision": {"rev-vdW-DF2": [0.0, 0.0, 0.0], "r²SCAN+rVV10": [0.0, 0.0, 0.0], "optB88-vdW": [0.0, 0.0, 0.0], "RPBE": [0.0, 0.0, 0.0], "range": [0.0, 0.0, 0.0], "range_without_RPBE": [0.0, 0.0, 0.0]}}}, "in_rev-vdW-DF2": {"apart": {"Al(CH3)2Cl*": "Al to 7 Mo; C to 1 Mo (×2); Cl to 1 Mo", "Al(CH3)Cl*": "Al to 7 Mo; C to 1 Mo; Cl to 1 Mo", "CH3*": "C to 3 Mo"}, "along_the_path": {"before": {"eV_against_the_top_on_the_structures_mesh": -0.48, "parting_Al1–C6_Å": 2.17, "bonded": "Al to 7 Mo; C to 1 Mo (×2); Cl to 1 Mo"}, "top": {"eV_against_the_top_on_the_structures_mesh": 0.0, "parting_Al1–C6_Å": 2.57, "bonded": "Al to 7 Mo; C to 1 Mo; C to 2 Mo; Cl to 1 Mo"}, "after": {"eV_against_the_top_on_the_structures_mesh": -0.06, "parting_Al1–C6_Å": 3.19, "bonded": "Al to 7 Mo; C to 1 Mo; C to 2 Mo; Cl to 1 Mo"}}, "at_the_top": {"bonds_to_the_slab_Å": {"Al1–Mo(s)": [2.61, 2.67, 2.82, 2.87, 3.07, 3.07, 3.13], "C2–Mo(s)": [2.37], "C6–Mo(s)": [2.26, 2.58], "Cl10–Mo(s)": [2.47]}, "own_bonds_Å": {"Al1–C2": 2.12, "Al1–Cl10": 2.41}, "bader_charge_e": -0.46, "bader_charges_e": {"Al1": 1.5, "C2": -0.72, "C6": -0.58, "Cl10": -0.73}, "work_function_eV": {"clean": 4.27, "with_it": 4.07}, "d_band_centre_of_the_bonded_atoms_when_clean_eV": -0.17, "largest_move_of_a_slab_atom_Å": 0.18, "wavenumbers_cm-1": "48i 85 112 124 167 208 211 219 232 287 302 340 373 451 514 528 563 632 1178 1192 1277 1352 1352 1380 2520 2815 2844 2917 2960 2981", "structure_Å": "Al1 0.00 0.00 1.05; C2 -1.27 -1.13 2.32; H3 -2.37 -1.26 2.21; H4 -1.21 -0.31 3.07; H5 -0.83 -2.03 2.79; C6 0.69 2.38 1.72; H7 0.66 1.82 2.67; H8 0.32 3.40 1.94; H9 1.81 2.51 1.56; Cl10 1.89 -0.49 2.47; Mo(s) 0.07 0.07 -1.56; Mo(s) -2.46 0.58 -0.69; Mo(s) 0.89 -2.35 -0.71; Mo(s) 1.74 2.00 -0.61; Mo(s) -0.83 2.50 0.06; Mo(s) 2.67 -0.50 0.12; Mo(s) -1.63 -1.90 0.11"}}, "run_times": ["a search for a fragment's poses with the learned potential PET-MAD (94 atoms): 889 s on 16 vCPUs (AMD EPYC).", "a search for a step's saddles with the learned potential PET-MAD (94 atoms): 956 s on 16 vCPUs (Intel Xeon).", "rev-vdW-DF2 search for a saddle and its ends in our DFT code, with the learned potential PET-MAD choosing the steps (94 atoms): 706 s on 16 vCPUs (AMD EPYC).", "rev-vdW-DF2 relaxation of a slab in our DFT code (84 atoms): 71 s on 16 vCPUs (Intel Xeon).", "rev-vdW-DF2 single point on a slab in our DFT code, with a search for lower electronic states, 3 runs (84 to 94 atoms): 73 to 710 s each on 16 vCPUs (AMD EPYC, Intel Xeon).", "r²SCAN+rVV10 single point on a slab in our DFT code, with a search for lower electronic states, 2 runs (84 to 94 atoms): 220 to 259 s each on 16 vCPUs (AMD EPYC).", "optB88-vdW single point on a slab in our DFT code, with a search for lower electronic states, 2 runs (84 to 94 atoms): 70 to 127 s each on 16 vCPUs (AMD EPYC, Intel Xeon).", "RPBE single point on a slab in our DFT code, with a search for lower electronic states, 2 runs (84 to 94 atoms): 80 to 108 s each on 16 vCPUs (AMD EPYC).", "searches for saddles and their ends with a learned potential, and not DFT (94 atoms): 50 s on one shared H100.", "rev-vdW-DF2 force constants of an adsorbate by finite differences in our DFT code, 2 runs (94 atoms): 2,377 to 2,527 s each on 16 vCPUs (Intel Xeon)."]}